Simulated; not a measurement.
{"formula": "La3Rh4Ge4", "space_group": "Immm", "property": "plasma frequency and Fermi velocity", "method": {"name": "r²SCAN", "program": "The DFT code and BoltzTraP2 26.3.1", "known_error": "In our tests on 28 metals, its plasma frequencies missed the measured ones by 13% in the median and were mostly too high, most of all in the magnets Fe and FeSn, at 1.7 and 2.6 times the measured."}, "notes": ["BoltzTraP2 interpolated the bands from 1149 irreducible k-points. The sums over the Fermi surface are at 300 K, without spin–orbit coupling. The plasma frequency is Drude's, unscreened. All electrons are taken to have one mean free path λ, which isn't calculated. Correlations that make electrons heavier are left out."], "structure": {"cell": {"a": 4.19, "b": 4.246, "c": 25.354}, "sites": [["La", "2a", 0, 0, 0], ["La", "4j", 0.5, 0, 0.3556], ["Rh", "4i", 0, 0, 0.2498], ["Rh", "4j", 0.5, 0, 0.1006], ["Ge", "4i", 0, 0, 0.4506], ["Ge", "4j", 0.5, 0, 0.1989]], "relaxed_in": "r²SCAN", "starting_structure": "a calculated one from the Materials Project"}, "values": {"plasma_frequency_eV": 2.81, "rms_fermi_velocity_1e5_m_per_s": 3.52, "resistivity_times_mean_free_path_1e-16_ohm_m2": 23.4, "lowest_plasma_frequency_eV": 1.87, "highest_plasma_frequency_eV": 3.3, "resistivity_times_mean_free_path_along_best_axis_1e-16_ohm_m2": 16.7, "resistivity_times_mean_free_path_along_worst_axis_1e-16_ohm_m2": 50.9}, "ground_state": {"method": "r²SCAN", "program": "dft", "energy_above_hull_meV_per_atom": 0, "magnetic_order": "none"}, "notes_on_the_results": {"notes": ["The plasma frequency is 3.30 eV along a, 3.06 along b and 1.87 along c, with a root mean square of 2.81.", "The resistivity times λ is 16.7 × 10⁻¹⁶ Ω m² along a, 20.5 along b and 50.9 along c, with a harmonic mean of 23.4."]}, "run_times": {"this_property": ["r²SCAN single point with band energies, 7 runs (11 atoms, 200 k-points): from 9 s (bands at 75 k-points) to 46 s (bands at 1,149 k-points) on 16 vCPUs (AMD EPYC), summing to 2.6 min.", "BoltzTraP2, band interpolation and Boltzmann transport, 4 runs (11 atoms, 9 bands): from 4 s (174 irreducible k-points) to 13 s (1,149 irreducible k-points) on 4 vCPUs (AMD EPYC), summing to 28 s.", "Together these used 43 vCPU-minutes."]}}